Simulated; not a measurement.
{"formula": "WCl5", "space_group": "C2/m", "property": "Bader charges", "method": {"name": "r²SCAN+U+rVV10 (U = 3 eV on W), with Bader's analysis of the density", "program": "our DFT code", "known_error": "In our tests on over 100 crystals, our DFT code's and VASP's mean charges of an element differed by 0.01 e in the median, and by about 0.3 e at most, in perchlorates, where our DFT code's match a calculation with all the electrons."}, "notes": ["Sites are numbered by element in the order of the structure's list, and are given only where an element's atoms differ by 0.05 e or more.", "A Bader charge is not an oxidation state: in a salt it's usually smaller, and in an alloy it also counts how the atoms share the space.", "Our own script averages the atoms' charges, and gives any maximum of the density on a bond between two like atoms of a non-metal or metalloid to those atoms.", "The values leave out spin–orbit coupling.", "The remaining notes are on the crystal's structure and ground state.", "The magnetic orders were compared without spin–orbit coupling, which is strong on W, and can change which is lowest.", "r²SCAN+U+rVV10 can choose the wrong magnetic order, or give one to a crystal that really has none.", "A U can give moments to a compound with one d electron that really has none, as it does the metal SrVO₃, and VO₂, whose ions really pair."], "caution": "The crystal's structure or ground state is in some doubt; see the notes after the results.", "values": {"mean_charges_e": {"W": 2.34, "Cl": -0.47}, "charges_of_unlike_sites_e": {"Cl1": -0.56, "Cl2": -0.55, "Cl3": -0.55, "Cl4": -0.44, "Cl5": -0.45, "Cl6": -0.44, "Cl7": -0.45, "Cl8": -0.45, "Cl9": -0.44}, "mean_basin_volumes_Å3": {"W": 11.8, "Cl": 28.2}}, "structure": {"cell": {"a": 17.27, "b": 17.712, "c": 6.023, "beta": 95.94}, "sites": [["W", "4g", 0, 0.1076, 0], ["W", "8j", 0.1666, 0.3924, 0.5641], ["Cl", "4i", 0.078, 0, 0.859], ["Cl", "4i", 0.2573, 0, 0.2434], ["Cl", "4i", 0.4096, 0, 0.628], ["Cl", "8j", 0.078, 0.0949, 0.3245], ["Cl", "8j", 0.0787, 0.1943, 0.8591], ["Cl", "8j", 0.0859, 0.4049, 0.836], ["Cl", "8j", 0.0899, 0.3056, 0.37], ["Cl", "8j", 0.2438, 0.3058, 0.7578], ["Cl", "8j", 0.2475, 0.4052, 0.2927]], "relaxed_in": "r²SCAN+U+rVV10 (U = 3 eV on W)", "starting_structure": "a calculated one from the Materials Project"}, "ground_state": {"method": "r²SCAN+U+rVV10", "program": "our DFT code", "energy_above_hull_meV_per_atom": 0, "magnetic_order": "ferromagnetic"}, "notes_on_the_results": {"notes": ["The remaining notes are on the crystal's structure and ground state.", "A U works against bonds between atoms of Mo or W, and favours moments in their place. In this crystal, atoms of Mo or W have moments, and their polyhedra share edges or faces. Not all such neighbours really bond. But if these do, their moments, their couplings and the gap may be false, and a form with shorter bonds may be more stable.", "The gap in r²SCAN+U+rVV10 may be too narrow, but a U on Mo or W can also open a gap in a crystal that is really a metal."]}, "run_times": {"this_property": ["Our DFT code, r²SCAN+U+rVV10 single point with Bader charges (36 atoms, 48 k-points, spin-polarised): 1.8 min on 16 vCPUs (Intel Xeon)."]}}